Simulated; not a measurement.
{"formula": "La6As5S", "space_group": "C2/m", "property": "Bader charges", "method": {"name": "r²SCAN+rVV10, with Bader's analysis of the density", "program": "our DFT code", "known_error": "In our tests on over 100 crystals, our DFT code's and VASP's mean charges of an element differed by 0.01 e in the median, and by about 0.3 e at most, in perchlorates, where our DFT code's match a calculation with all the electrons."}, "notes": ["A Bader charge is not an oxidation state: in a salt it's usually smaller, and in an alloy it also counts how the atoms share the space.", "Our own script averages the atoms' charges, and gives any maximum of the density on a bond between two like atoms of a non-metal or metalloid to those atoms.", "Electrons between the atoms, as in an electride, count as an atom's unless the density has a maximum there."], "structure": {"cell": {"a": 7.501, "b": 12.998, "c": 7.501, "beta": 109.46}, "sites": [["La", "4i", 0.2504, 0, 0.7504], ["La", "8j", 0.2499, 0.3335, 0.7501], ["As", "2a", 0, 0, 0], ["As", "4g", 0, 0.3332, 0], ["As", "4h", 0, 0.1668, 0.5], ["S", "2d", 0, 0.5, 0.5]], "relaxed_in": "r²SCAN+rVV10", "starting_structure": "a calculated one from the Alexandria database"}, "values": {"mean_charges_e": {"La": 1.67, "As": -1.71, "S": -1.44}, "mean_basin_volumes_Å3": {"La": 22.9, "As": 35.3, "S": 30.9}}, "ground_state": {"method": "r²SCAN+rVV10", "program": "our DFT code", "energy_above_hull_meV_per_atom": 0, "magnetic_order": "none"}, "run_times": {"this_property": ["Our DFT code, r²SCAN+rVV10 single point with Bader charges (12 atoms, 294 k-points): 26 s on 16 vCPUs (AMD EPYC)."]}}